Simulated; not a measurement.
{"formula": "C5H4O2", "space_group": "Pna2_1", "property": "effective masses", "method": {"name": "r²SCAN+rVV10 without spin–orbit coupling or phonons, as the bare bands' conductivity masses, averaged over each edge's carriers at 300 K", "program": "The DFT code and BoltzTraP2 26.3.1"}, "notes": ["A carrier's mass is the harmonic mean over directions.", "The distance to the next band is the least at one k-point, among the states within 0.1 eV of the edge.", "A density-of-states mass gives the effective density of states at 300 K, and can lie under the conductivity mass where a band isn't parabolic.", "Values are capped at 50 mₑ. A heavier mass is only rough, and the interpolation's noise can make it far too light.", "Coordinates of k are in the reciprocal axes of the conventional cell.", "The remaining notes are on the crystal's structure and ground state.", "In a crystal of molecules, the gap in r²SCAN+rVV10 was typically 35 to 45% narrower than by G₀W₀ in our tests."], "caution": "Some of these results are doubtful; see the notes after them.", "structure": {"cell": {"a": 19.079, "b": 3.751, "c": 5.834}, "sites": [["C", "4a", 0.0631, 0.1691, 0], ["C", "4a", 0.0838, 0.3462, 0.1918], ["C", "4a", 0.1125, 0.0772, 0.8255], ["C", "4a", 0.1548, 0.4475, 0.2215], ["C", "4a", 0.2004, 0.3724, 0.0516], ["H", "4a", 0.0093, 0.0858, 0.9764], ["H", "4a", 0.0461, 0.4109, 0.3244], ["H", "4a", 0.1714, 0.5867, 0.374], ["H", "4a", 0.2554, 0.4426, 0.0508], ["O", "4a", 0.1026, 0.9033, 0.6523], ["O", "4a", 0.181, 0.1998, 0.8595]], "relaxed_in": "r²SCAN+rVV10", "starting_structure": "a measured one from the Crystallography Open Database"}, "values": {"electron_mass_mₑ": 2.5, "electron_masses_by_direction_mₑ": {"along b": 1.6, "along a": 2.3, "along c": 9.1}, "electron_density_of_states_mass_mₑ": 3.8, "effective_density_of_conduction_states_at_300_K_per_cm3": 1.9e+20, "conduction_bottom_at": "Γ", "distance_to_the_next_conduction_band_eV": 0.0, "hole_mass_mₑ": 25, "hole_masses_by_direction_mₑ": {"along b": 15, "along c": 27, "along a": "over 50"}, "hole_density_of_states_mass_mₑ": 22, "effective_density_of_valence_states_at_300_K_per_cm3": 2.6e+21, "valence_top_at": "near k = (0, 0.37, 0)", "distance_to_the_next_valence_band_eV": 0.0}, "ground_state": {"method": "r²SCAN+rVV10", "program": "dft", "energy_above_hull_meV_per_atom": 294, "magnetic_order": "none"}, "notes_on_the_results": {"notes": ["Holes, whose edge lies at a point near k = (0, 0.37, 0): 14.9 mₑ along b, 26.9 along c and 69 along a, with a harmonic mean of 25.3. Their density-of-states mass, with all bands and valleys, is 22.0 mₑ. At the edge's own wavevector, the next band lies 0.03 eV lower. Among the states within 0.1 eV of the edge, that vertical distance falls to zero.", "The remaining notes are on the crystal's structure and ground state.", "Its volume ends 5% smaller than in the measured structure from which it began. The calculation leaves out thermal and zero-point expansion.", "Another structure of this formula, one from the Materials Project in space group P-1, whose strongest bonds, judged by their lengths, form chains, lies 71 meV per atom below the crystal."], "on_the_method": {"known_error": "We have no test on crystals of molecules or on bands as narrow as its holes', whose masses depend strongly on the functional, and whose real carriers often hop as small polarons."}}, "run_times": {"this_property": ["r²SCAN+rVV10 single point with band energies, 6 runs (44 atoms, 20 k-points): from 10 s (bands at 40 k-points) to 49 s (bands at 320 k-points) on 16 vCPUs (AMD EPYC), summing to 3.0 min.", "r²SCAN+rVV10 single point with band energies (44 atoms, 20 k-points, bands at 2 k-points): 20 s on 4 vCPUs (AMD EPYC).", "BoltzTraP2, band interpolation and Boltzmann transport (44 atoms, 8 bands, 462 irreducible k-points): 21 s on 4 vCPUs (AMD EPYC).", "Together these used 51 vCPU-minutes."]}}